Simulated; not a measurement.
{"formula": "Ba3SeS2", "space_group": "P-3m1", "property": "orbital make-up of the electronic states", "method": {"name": "r²SCAN+rVV10, with Löwdin's projections of the states", "program": "our DFT code", "known_error": "In our tests on 61 crystals, our DFT code and VASP agreed within 0.05 eV on a centre and 1 point on a share nine times in ten, but another choice of orbitals often changes a share by 10 to 60% of itself, and typically moves a centre by 0.1 eV, or by 0.3 for an early metal's d and 0.7 for a metal's p."}, "notes": ["Our DFT code projects the states on free atoms' orbitals, made orthogonal by Löwdin's method, and our own script averages over energy, so counts and shares are approximate.", "A shell's centre is the mean energy of the middle 80% of its filled states, over all its element's atoms, and its marks are the means around their 10% and 90% points. Its count includes its share of the bonds, so a formally empty shell has one too.", "Energies are from the valence-band top, and states are counted down to −17 eV. A shell may have gaps between its marks, so its centre is a mean and needn't be a level. Weight in a distant band can pull a mark far out, and the centre too.", "The shares of the highest filled and the lowest empty state are means over any states that are degenerate with them. Those within 0.3 eV can differ, since a flatter band nearby can outweigh that state.", "The rest of the states lies in shells that aren't named, such as most elements' outer s, or in no orbital, as between the atoms. Most metals' empty p shells aren't projected on, so their neighbours' counts and shares take in part of that weight.", "The empty d shell of Ba is projected on for the shares, and not for the counts.", "The d shell of Ba is wide enough to take in part of the neighbours' states, so its weight in the filled states can be too high.", "These states are calculated without spin–orbit coupling, which would split Ba 5p and Se 4p.", "The remaining notes are on the crystal's structure and ground state.", "The gap in r²SCAN+rVV10 is typically 20 to 30% too narrow, by our tests."], "structure": {"cell": {"a": 4.569, "c": 11.198}, "sites": [["Ba", "1a", 0, 0, 0], ["Ba", "2d", "1/3", "2/3", 0.3261], ["Se", "1b", 0, 0, 0.5], ["S", "2d", "1/3", "2/3", 0.8369]], "relaxed_in": "r²SCAN+rVV10", "starting_structure": "a calculated one from the Open Quantum Materials Database"}, "values": {"filled_shells": {"Ba 5p": {"electrons_per_atom": 6.0, "centre_eV": -11.72, "lower_mark_eV": -12.4, "upper_mark_eV": -10.7}, "Se 4p": {"electrons_per_atom": 5.5, "centre_eV": -0.66, "lower_mark_eV": -1.4, "upper_mark_eV": -0.2}, "S 3p": {"electrons_per_atom": 5.5, "centre_eV": -0.92, "lower_mark_eV": -1.5, "upper_mark_eV": -0.4}}, "shares_within_0.3_eV_of_the_valence_band_top_percent": {"Se 4p": 53, "S 3p": 36, "Ba 5d": 8, "the rest": 3}, "shares_within_0.3_eV_of_the_conduction_band_bottom_percent": {"Ba 5d": 96, "S 3p": 1, "Se 4p": 1, "the rest": 2}, "shares_of_the_highest_filled_state_percent": {"Se 4p": 54, "S 3p": 41, "Ba 5d": 2, "the rest": 3}, "shares_of_the_lowest_empty_state_percent": {"Ba 5d": 98, "the rest": 2}}, "ground_state": {"method": "r²SCAN+rVV10", "program": "our DFT code", "energy_above_hull_meV_per_atom": 4, "magnetic_order": "none"}, "notes_on_the_results": {"notes": ["The highest energy at which Ba 5p holds most of the states is −11.49 eV, and the next band begins 0.60 eV above that."]}, "run_times": {"this_property": ["Our DFT code, r²SCAN+rVV10 single point with density of states, 2 runs (6 atoms, 147 k-points, 980-point k-mesh for the density of states): 8 to 11 s each on 16 vCPUs (AMD EPYC).", "Of these, the runs added for the analysis of the shells (methods run: r²SCAN+rVV10) used 2.1 vCPU-minutes.", "Of these, the runs added for the analysis of the band edges (methods run: r²SCAN+rVV10) used 2.9 vCPU-minutes.", "A calculation may also rest on runs that weren't added for it."]}}